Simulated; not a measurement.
{"material": "Ta(110) on PbF₂(111) (fluorite structure)", "family": "metal films on ceramics with which they would react", "design": {"metal": "Ta(110)", "substrate": "PbF2(111)"}, "interface": "Ta(110) on PbF₂(111) (fluorite structure)", "metal_structure": "bcc", "model": "A clean film on a clean face, at 0 K. It is strained to a common cell with at least six of its atoms to a layer, and never to a smaller one or a multiple of that, even where the two lattices match, so it usually meets the face at many different sites. The work of adhesion is the work to part them, or twice the metal's surface energy if that is less. The contact angle follows from it by the Young–Dupré equation.", "method": "r²SCAN+rVV10 with PAW at 450 eV, in the DFT code. The learned potential PET-MAD searched for the face's reconstruction and the film's placing, and DFT relaxed the lowest that it found, with the ceramic's lower half held and the film's outer layers rigid. There is no dipole correction. Each material's crystal and surface energy, and an insulator's band edges, were calculated once beforehand, and aren't among this design's timed runs.", "check_against_measurements": {"summary": "This method failed its check. On 45 pairs that would react, changes in the work of adhesion were 1.3 J/m² from those of liquid drops, mostly read at second hand, where 0.45 was allowed and predicting none gives 0.94. Under half of the large changes had the right sign. The drops' works were divided by 0.78, for temperature. A real drop lies on the products of its reaction, while this film lies on the unreacted crystal. The angle was not scored, and the height and any barrier are unchecked.", "properties": {}}, "warnings": ["There is no spin–orbit coupling, which weakens the bonds of metallic bismuth, and lowers the conduction edge of a compound of lead or bismuth."], "caution": "Some of these results are doubtful; see the notes after them.", "work_of_adhesion_J_per_m2": 1.62, "work_to_part_J_per_m2": 1.62, "work_to_part_before_sides_relax_J_per_m2": 4.75, "work_to_part_by_PET_MAD_J_per_m2": 1.3, "given_back_as_sides_relax_J_per_m2": {"film": 0.16, "ceramic": 2.97}, "contact_angle_degrees": 116, "metal_surface_energy_J_per_m2": 2.86, "ceramic_surface_energy_mean_of_both_faces_J_per_m2": 0.38, "first_layer_above_highest_ceramic_atom_angstrom": 1.31, "first_layer_to_nearest_ceramic_atom": {"Ta–F": {"least_angstrom": 1.98, "mean_angstrom": 2.48, "film_atoms": 8, "film_atoms_near_the_least": 6, "near_means_within_angstrom": 0.35}, "Ta–Pb": {"least_angstrom": 2.9, "mean_angstrom": 3.53, "film_atoms": 8, "film_atoms_near_the_least": 3, "near_means_within_angstrom": 0.35}}, "in_the_top_angstrom_of_a_cell_of_the_bare_face": "1 F and 1 Pb", "area_angstrom2": 60.1, "film_principal_strains": [0.0164, -0.0374], "angle_as_laid_between_film_shortest_in_plane_bond_and_face_shortest_repeat_degrees": 8.9, "k_mesh": [4, 3, 1], "electron_barrier_with_HSE06_edges_eV": 2.13, "ceramic_HSE06_gap_on_its_mesh_eV": 5.75, "barrier_range_over_the_middle_atoms_eV": 0.92, "barrier_definition": "The bulk's HSE06 conduction edge, lined up on the electrostatic potential at the slab's middle atoms, less the slab's r²SCAN+rVV10 Fermi level. The range is the span of those atoms' line-ups. That span is between single sites of a thin, relaxed slab, and isn't the mean's error. In 173 test designs the innermost atoms alone moved the mean by at most about 0.25 eV.", "bulk_HSE06_and_r2SCAN_edges_seconds_on_16_CPUs": 18, "crystals": ["PbF₂ is indexed in Fm-3m, with a = 5.891 Å, as DFT relaxed it. It started from the Crystallography Open Database's entry 9014557, which PET-MAD relaxed first."], "structure_relaxed_by_PET_MAD": {"cell_angstrom": [[6.248, 3.607, 0.0], [-4.165, 7.215, 0.0], [0.0, 0.0, 29.384]], "elements": ["F", "F", "F", "F", "Pb", "Pb", "Pb", "Pb", "F", "F", "F", "F", "F", "F", "F", "F", "Pb", "Pb", "Pb", "Pb", "F", "F", "F", "F", "F", "F", "F", "F", "Pb", "Pb", "Pb", "Pb", "F", "F", "F", "F", "Ta", "Ta", "Ta", "Ta", "Ta", "Ta", "Ta", "Ta", "Ta", "Ta", "Ta", "Ta", "Ta", "Ta", "Ta", "Ta", "Ta", "Ta", "Ta", "Ta", "Ta", "Ta", "Ta", "Ta", "Ta", "Ta", "Ta", "Ta", "Ta", "Ta", "Ta", "Ta"], "positions_angstrom": [[2.081, 6.011, 5.5], [-2.084, 6.011, 5.5], [-0.002, 9.618, 5.5], [-0.002, 2.404, 5.5], [-0.004, 4.807, 6.155], [2.078, 8.414, 6.155], [-2.087, 8.414, 6.155], [4.161, 4.807, 6.155], [4.164, 7.213, 7.05], [-0.001, 7.213, 7.05], [2.082, 10.821, 7.05], [2.082, 3.606, 7.05], [-0.002, 4.808, 8.611], [2.081, 8.416, 8.611], [-2.085, 8.416, 8.611], [4.163, 4.808, 8.611], [-2.083, 3.607, 9.525], [0.0, 7.215, 9.525], [0.0, 0.0, 9.525], [2.083, 3.607, 9.525], [2.065, 6.002, 10.089], [-2.099, 6.041, 10.522], [0.072, 9.664, 10.552], [-0.037, 2.344, 10.419], [4.486, 7.421, 12.132], [-0.437, 7.466, 12.216], [2.043, 10.698, 12.251], [2.051, 3.012, 12.1], [0.943, 5.024, 14.634], [-2.014, 5.968, 12.99], [4.089, 2.422, 12.945], [-0.057, 2.378, 12.941], [-2.491, 3.875, 15.443], [1.664, 9.038, 15.221], [-2.543, 8.267, 14.515], [4.966, 4.418, 14.688], [7.036, 15.184, 16.663], [4.24, 14.551, 16.943], [1.324, 14.26, 16.844], [4.667, 17.218, 16.916], [1.798, 16.998, 16.965], [-0.996, 16.423, 16.786], [2.384, 19.66, 16.838], [3.756, 11.886, 16.509], [1.97, 10.342, 19.093], [5.377, 13.503, 19.187], [2.506, 13.036, 19.102], [5.888, 16.204, 19.155], [3.008, 15.742, 19.169], [0.15, 15.315, 19.13], [3.522, 18.472, 19.134], [0.633, 18.034, 19.166], [7.042, 15.077, 21.554], [4.178, 14.626, 21.554], [1.315, 14.176, 21.554], [4.699, 17.332, 21.554], [1.835, 16.881, 21.554], [-1.028, 16.43, 21.554], [2.356, 19.587, 21.554], [3.658, 11.921, 21.554], [1.965, 10.343, 23.884], [5.35, 13.499, 23.884], [2.486, 13.048, 23.884], [5.87, 16.205, 23.884], [3.007, 15.754, 23.884], [0.143, 15.303, 23.884], [3.528, 18.459, 23.884], [0.664, 18.008, 23.884]]}, "structure_relaxed_by_DFT": {"cell_angstrom": [[6.248, 3.607, 0.0], [-4.165, 7.215, 0.0], [0.0, 0.0, 29.384]], "elements": ["F", "F", "F", "F", "Pb", "Pb", "Pb", "Pb", "F", "F", "F", "F", "F", "F", "F", "F", "Pb", "Pb", "Pb", "Pb", "F", "F", "F", "F", "F", "F", "F", "F", "Pb", "Pb", "Pb", "Pb", "F", "F", "F", "F", "Ta", "Ta", "Ta", "Ta", "Ta", "Ta", "Ta", "Ta", "Ta", "Ta", "Ta", "Ta", "Ta", "Ta", "Ta", "Ta", "Ta", "Ta", "Ta", "Ta", "Ta", "Ta", "Ta", "Ta", "Ta", "Ta", "Ta", "Ta", "Ta", "Ta", "Ta", "Ta"], "positions_angstrom": [[2.081, 6.011, 5.5], [-2.084, 6.011, 5.5], [-0.002, 9.618, 5.5], [-0.002, 2.404, 5.5], [-0.004, 4.807, 6.155], [2.078, 8.414, 6.155], [-2.087, 8.414, 6.155], [4.161, 4.807, 6.155], [4.164, 7.213, 7.05], [-0.001, 7.213, 7.05], [2.082, 10.821, 7.05], [2.082, 3.606, 7.05], [-0.002, 4.808, 8.611], [2.081, 8.416, 8.611], [-2.085, 8.416, 8.611], [4.163, 4.808, 8.611], [-2.083, 3.607, 9.525], [0.0, 7.215, 9.525], [0.0, 0.0, 9.525], [2.083, 3.607, 9.525], [2.054, 5.988, 10.138], [-2.096, 6.02, 10.478], [0.1, 9.656, 10.495], [-0.057, 2.388, 10.37], [4.305, 7.37, 12.07], [-0.447, 7.436, 12.135], [2.048, 10.806, 12.121], [2.073, 2.822, 12.003], [1.071, 5.13, 14.321], [-2.047, 5.947, 12.935], [4.095, 2.36, 12.909], [-0.102, 2.376, 12.82], [-2.511, 3.864, 15.285], [1.76, 9.204, 15.089], [-2.647, 8.239, 14.319], [4.908, 4.503, 14.476], [7.027, 15.147, 16.449], [4.221, 14.515, 16.669], [1.349, 14.259, 16.662], [4.651, 17.183, 16.709], [1.835, 16.994, 16.689], [-0.916, 16.473, 16.636], [2.381, 19.65, 16.628], [3.748, 11.897, 16.326], [2.014, 10.374, 18.912], [5.385, 13.511, 18.982], [2.493, 13.047, 18.918], [5.897, 16.204, 18.958], [3.031, 15.759, 18.931], [0.181, 15.322, 18.957], [3.559, 18.51, 18.935], [0.679, 18.05, 18.945], [7.071, 15.103, 21.289], [4.208, 14.652, 21.289], [1.344, 14.201, 21.289], [4.728, 17.358, 21.289], [1.864, 16.907, 21.289], [-0.999, 16.456, 21.289], [2.385, 19.612, 21.289], [3.687, 11.947, 21.289], [1.995, 10.369, 23.619], [5.379, 13.525, 23.619], [2.515, 13.074, 23.619], [5.9, 16.23, 23.619], [3.036, 15.78, 23.619], [0.172, 15.329, 23.619], [3.557, 18.485, 23.619], [0.693, 18.034, 23.619]]}, "notes_on_the_results": {"warnings": ["This interface has reacted: the film has pulled 1 Pb out of place, breaking each one's shortest bond to the ceramic. So these works are not those of an intact interface.", "The ceramic's top, from which the height is taken, is at its highest F, and 1.73 Å above the bare face's. Of the atoms in its outer 1 Å, 4 of 4 F have risen by 0.77 to 1.73 Å and 1 of 4 Pb has risen by 1.43 Å. The rest have kept their heights within 0.1 Å.", "The ceramic itself would cleave for less than the work of adhesion, at 0.75 J/m².", "In every placing that PET-MAD tried, some atom left its layer, so this interface is not abrupt.", "By PET-MAD's energies of known phases, these two would react, by 0.18 eV an atom. This is their contact before any new phase has grown."]}, "run_times": ["search of a film's placings with PET-MAD (68 atoms): 88 s on 16 vCPUs (AMD EPYC).", "r²SCAN+rVV10 relaxation of a slab, 6 runs (32 to 68 atoms): 31 to 567 s each on 16 vCPUs (AMD EPYC, Intel Xeon).", "r²SCAN+rVV10 levels of a slab (68 atoms): 51 s on 16 vCPUs (Intel Xeon)."]}